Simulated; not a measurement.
{"material": "amorphous SiO₂/largely crystalline HfO₂ with an oxide layer of 75% Dy and 25% Rb", "family": "dipole layers between amorphous silica and largely crystalline hafnia", "design": {"dopant": "Rb", "codopant": "Dy", "share": 75}, "added_cations_1e14_per_cm2": {"Dy": 5.44, "Rb": 1.81}, "method": "Learned potentials made this structure. NEP89 quenched the two films, and PET-MAD relaxed them, and then, with every mass set to 25 u, melted the middle of the stack at 5000 K, held it at 3200 K for 4.5 ps, cooled it to 1400 K in 9 ps and then to 100 K, and relaxed it. r²SCAN in our DFT code at 500 eV (PAW, Γ point, dipole correction) then relaxed it for up to 12 steps, towards 0.12 eV/Å. Atoms tagged 0 stayed where the potentials put them, and those tagged 2 moved as one body. The undoped stacks' and crystalline oxides' values were calculated beforehand in our DFT code, with the same PAW files. A threshold shift is the vacuum step of a blank, which is the same stack with a layer of HfO₂, less this stack's. The learned potential is poor for open 4f shells, so it melted Y in place of Dy, and only the DFT relaxation tells the two apart. There Dy is trivalent, with its 4f electrons held in the core, so their levels are left out of the gap.", "check_against_measurements": "This method missed its check: for six elements, differences between mean shifts were 0.32 V off, where 0.25 was allowed and predicting no change gives 0.44. That supports a large change's direction, and not its size. The other quantities are unchecked. Measured with Dy alone, in other stacks: about −0.25 V from a 1 nm cap, of which an unknown share reached the interface (Van Elshocht et al., Journal of Vacuum Science and Technology B 27, 209, 2009). No measured shift was compared for Rb.", "limits": "There is no silicon channel, gate metal or fixed charge, and the layer was put at the interface by hand. The potentials have no explicit long-range electrostatics. PET-MAD's energies favour large dipoles more than r²SCAN's do, so it probably exaggerates differences between layers. The slab's free faces can set its gap. The melt's height is fixed by an assumed volume for each oxide, which the added thickness mostly repeats.", "note": "This is one small glass. Its step scatters from glass to glass by 0.6 to 1.2 V, depending on the layer, so only the mean of many is a prediction. A state's shares are as our DFT code divides it among the atoms, and another division would give other shares.", "caution": "Some of these results are doubtful; see the notes after them.", "zero_of_the_shifts": "The blank only adds HfO₂ to HfO₂, which should shift nothing, yet its vacuum step lies 0.26 ± 0.05 V from that of the stack with no layer, for an unknown cause. So the zero of these shifts is unsure by about that much, and those from the blank were mostly more negative than the measured ones.", "threshold_shift_of_all_cells_V": {"mean": -0.789, "standard_error": 0.092, "cells": 127, "mean_from_the_stack_with_no_layer": -0.521}, "r2SCAN": {"vacuum_step_hafnia_less_silica_eV": -0.007, "slab_gap_eV": 4.198, "highest_filled_state_shares": {"O": 0.96, "Si": 0.0, "Hf": 0.04, "Rb": 0.0, "Dy": 0.0}, "lowest_empty_state_shares": {"O": 0.63, "Si": 0.13, "Hf": 0.03, "Rb": 0.05, "Dy": 0.16}, "threshold_shift_V": -1.362, "largest_force_left_eV_per_angstrom": 0.097, "dopants": {"Dy": {"effective_coordination_number": 5.2, "oxygen_bond_angstrom": 2.262, "share_of_its_oxygens_on_Si": 0.65, "share_of_its_oxygens_on_Hf": 0.48}, "Rb": {"effective_coordination_number": 6.99, "oxygen_bond_angstrom": 2.93, "share_of_its_oxygens_on_Si": 1.0, "share_of_its_oxygens_on_Hf": 0.06}}, "Si_O_Si_bridges": 39, "oxygens_on_one_Si": 18, "O_O_bonds": 0}, "structure_from_the_learned_potentials": {"cell_angstrom": [10.5, 10.5, 29.0], "elements": "O O Si O O O O Si Si O O Si O O O Si O O Si Si Si O O Si O O O Si O O Si Si O O O O O Si Si O O O Si Si O O Si O O Si O O O O O O O O O Si O Si Si O O O O Si Si O O Si Hf O O O Hf Hf O O O Hf O Hf O Hf Hf O O Hf Hf O O O O Hf O O O O Hf Hf O Hf Hf O O O O O O O O O Hf Hf Hf Hf O O O O O Hf O O Hf O O O O Hf O O O Hf Hf O O O Hf O O O Rb O O O Dy Dy O Dy Dy O O O Rb Dy O O O Dy", "tags": "100010111010110001101101111100110011101101010001000101011110010100001000112212121111212222222122211212122112112211121222122111111112122211221221111111111111111111", "positions_angstrom": [[9.331, 2.14, 10.898], [0.514, 7.755, 7.915], [7.578, 5.099, 5.954], [5.448, 2.96, 7.308], [9.944, 10.03, 10.825], [6.96, 9.418, 5.737], [6.958, 7.507, 12.58], [8.436, 3.087, 12.006], [2.607, 0.525, 9.393], [1.35, 4.02, 5.369], [0.697, 9.81, 13.056], [0.034, 3.964, 6.354], [1.198, 1.296, 9.733], [2.8, 0.953, 14.107], [3.249, 5.728, 5.6], [6.077, 6.374, 8.208], [7.47, 6.648, 5.38], [9.789, 6.176, 9.552], [10.122, 0.936, 10.08], [3.808, 7.034, 6.364], [5.475, 2.604, 10.951], [9.036, 4.613, 12.048], [5.039, 7.69, 5.535], [0.339, 7.349, 15.68], [1.166, 8.15, 10.932], [7.242, 9.4, 10.547], [4.456, 2.412, 12.199], [2.254, 3.644, 15.534], [6.71, 7.757, 7.641], [0.316, 5.029, 7.545], [6.248, 10.293, 9.564], [3.968, 2.041, 13.724], [4.504, 6.445, 7.738], [2.979, 3.756, 7.441], [6.902, 3.309, 11.348], [3.094, 10.389, 10.813], [9.537, 6.367, 15.22], [4.164, 3.02, 8.265], [0.1, 8.926, 11.862], [7.566, 9.892, 13.2], [4.05, 3.232, 5.117], [1.98, 6.167, 9.353], [5.555, 2.891, 5.702], [6.735, 9.054, 12.111], [9.461, 0.794, 8.548], [3.743, 1.508, 8.673], [9.966, 0.881, 7.018], [4.957, 9.328, 9.467], [0.534, 10.145, 6.706], [2.902, 4.169, 5.85], [2.411, 9.718, 8.445], [1.418, 6.974, 14.559], [6.595, 4.036, 5.19], [6.42, 6.204, 9.747], [0.008, 2.388, 6.742], [5.124, 9.359, 12.123], [3.437, 3.471, 14.371], [1.916, 5.786, 11.984], [3.601, 7.6, 10.966], [0.559, 6.25, 8.556], [9.084, 4.483, 5.788], [4.12, 9.122, 10.862], [1.488, 8.949, 7.359], [5.955, 1.156, 10.398], [8.576, 0.774, 6.208], [6.12, 1.372, 5.526], [6.996, 5.216, 7.489], [7.029, 0.372, 6.463], [2.142, 6.855, 10.831], [2.605, 8.134, 6.474], [6.599, 0.377, 8.087], [6.583, 7.89, 6.016], [0.925, 0.008, 14.874], [3.067, 9.167, 20.153], [6.581, 5.589, 23.875], [1.662, 0.341, 22.069], [4.37, 7.298, 19.783], [2.773, 9.088, 22.351], [8.398, 0.361, 18.214], [9.439, 3.839, 21.87], [2.497, 5.026, 16.321], [1.926, 5.568, 18.216], [9.94, 1.179, 15.394], [9.673, 3.961, 19.712], [4.139, 2.091, 23.839], [1.806, 9.104, 18.287], [0.187, 0.337, 23.456], [4.192, 0.342, 21.875], [9.388, 2.09, 23.83], [2.776, 2.09, 22.36], [8.023, 5.588, 22.347], [9.386, 5.593, 23.826], [6.582, 9.084, 23.875], [3.081, 1.965, 20.259], [1.33, 2.089, 23.883], [5.438, 0.335, 23.46], [4.19, 3.838, 21.876], [0.298, 2.174, 20.006], [0.269, 8.831, 19.579], [6.908, 3.836, 22.068], [4.45, 4.004, 19.856], [5.436, 7.336, 23.453], [2.345, 2.244, 16.443], [5.437, 3.837, 23.461], [8.025, 2.088, 22.353], [5.44, 5.654, 19.441], [5.726, 0.493, 17.87], [1.659, 3.839, 22.07], [8.22, 7.588, 18.073], [8.281, 9.155, 20.209], [9.437, 7.337, 21.864], [6.909, 0.337, 22.066], [2.962, 5.639, 20.237], [3.149, 0.381, 18.274], [7.217, 2.046, 18.385], [0.184, 3.838, 23.459], [7.178, 9.252, 18.037], [2.773, 5.59, 22.353], [1.329, 5.591, 23.877], [9.441, 0.342, 21.868], [8.336, 2.464, 13.453], [4.187, 7.336, 21.869], [6.582, 2.085, 23.879], [4.502, 0.351, 19.705], [8.274, 1.998, 20.207], [0.667, 0.399, 18.252], [9.736, 0.299, 19.764], [5.565, 2.33, 19.577], [2.221, 9.66, 16.229], [5.559, 8.913, 19.327], [3.085, 3.824, 18.477], [0.184, 7.338, 23.451], [0.537, 3.692, 17.925], [1.656, 7.339, 22.059], [4.139, 9.086, 23.826], [8.023, 9.087, 22.345], [1.788, 2.12, 18.614], [3.088, 7.341, 18.244], [6.907, 7.338, 22.058], [1.331, 9.085, 23.875], [9.325, 7.29, 19.684], [9.388, 9.089, 23.821], [4.137, 5.591, 23.831], [8.373, 5.561, 20.297], [7.968, 3.178, 8.73], [9.607, 7.735, 12.419], [7.129, 9.319, 15.994], [5.238, 1.452, 14.58], [7.473, 0.96, 14.788], [9.56, 3.185, 16.228], [0.258, 5.753, 19.417], [0.314, 5.518, 13.379], [8.268, 8.113, 14.499], [0.786, 3.797, 14.795], [8.449, 3.679, 18.201], [10.193, 8.855, 15.4], [3.981, 6.365, 13.892], [3.922, 0.58, 16.24], [7.473, 2.345, 16.396], [4.776, 3.495, 9.736], [0.806, 7.293, 17.242], [8.218, 6.434, 10.94]]}, "structure_after_r2SCAN": {"cell_angstrom": [10.5, 10.5, 29.0], "elements": "O O Si O O O O Si Si O O Si O O O Si O O Si Si Si O O Si O O O Si O O Si Si O O O O O Si Si O O O Si Si O O Si O O Si O O O O O O O O O Si O Si Si O O O O Si Si O O Si Hf O O O Hf Hf O O O Hf O Hf O Hf Hf O O Hf Hf O O O O Hf O O O O Hf Hf O Hf Hf O O O O O O O O O Hf Hf Hf Hf O O O O O Hf O O Hf O O O O Hf O O O Hf Hf O O O Hf O O O Rb O O O Dy Dy O Dy Dy O O O Rb Dy O O O Dy", "tags": "100010111010110001101101111100110011101101010001000101011110010100001000112212121111212222222122211212122112112211121222122111111112122211221221111111111111111111", "positions_angstrom": [[9.384, 2.168, 10.844], [0.514, 7.755, 7.915], [7.578, 5.099, 5.954], [5.448, 2.96, 7.308], [9.982, 10.013, 10.745], [6.96, 9.418, 5.737], [7.004, 7.542, 12.572], [8.525, 3.154, 11.934], [2.618, 0.525, 9.393], [1.35, 4.02, 5.369], [0.806, 9.876, 12.908], [0.034, 3.964, 6.354], [1.218, 1.312, 9.705], [2.939, 1.021, 13.927], [3.249, 5.728, 5.6], [6.077, 6.374, 8.208], [7.47, 6.648, 5.38], [9.802, 6.176, 9.551], [10.152, 0.944, 10.057], [3.808, 7.034, 6.364], [5.584, 2.663, 10.856], [9.129, 4.672, 11.951], [5.039, 7.69, 5.535], [0.486, 7.463, 15.487], [1.223, 8.125, 10.871], [7.278, 9.377, 10.503], [4.505, 2.436, 12.012], [2.444, 3.761, 15.288], [6.71, 7.757, 7.641], [0.316, 5.029, 7.545], [6.299, 10.314, 9.565], [4.101, 2.108, 13.549], [4.504, 6.445, 7.738], [2.979, 3.756, 7.441], [6.993, 3.396, 11.267], [3.106, 10.401, 10.815], [9.719, 6.421, 15.082], [4.164, 3.02, 8.265], [0.165, 8.935, 11.787], [7.684, 9.936, 13.104], [4.05, 3.232, 5.117], [2.014, 6.175, 9.282], [5.555, 2.891, 5.702], [6.8, 9.084, 12.084], [9.461, 0.794, 8.548], [3.743, 1.508, 8.673], [9.966, 0.881, 7.018], [4.978, 9.402, 9.453], [0.534, 10.145, 6.706], [2.902, 4.169, 5.85], [2.411, 9.718, 8.445], [1.535, 7.146, 14.319], [6.595, 4.036, 5.19], [6.422, 6.213, 9.744], [0.008, 2.388, 6.742], [5.187, 9.404, 12.099], [3.611, 3.567, 14.131], [2.087, 5.762, 11.878], [3.678, 7.637, 10.889], [0.559, 6.25, 8.556], [9.084, 4.483, 5.788], [4.165, 9.167, 10.849], [1.488, 8.949, 7.359], [6.105, 1.21, 10.362], [8.576, 0.774, 6.208], [6.12, 1.372, 5.526], [6.996, 5.216, 7.489], [7.029, 0.372, 6.463], [2.24, 6.864, 10.752], [2.605, 8.134, 6.474], [6.599, 0.377, 8.087], [6.583, 7.89, 6.016], [1.053, 0.103, 14.711], [3.303, 9.324, 19.854], [6.846, 5.767, 23.559], [1.927, 0.519, 21.753], [4.612, 7.458, 19.474], [3.038, 9.266, 22.034], [8.632, 0.552, 17.885], [9.704, 4.017, 21.554], [2.702, 5.17, 16.021], [2.165, 5.727, 17.927], [10.094, 1.304, 15.224], [9.922, 4.134, 19.408], [4.404, 2.269, 23.523], [2.048, 9.257, 18.065], [0.452, 0.515, 23.14], [4.457, 0.519, 21.559], [9.653, 2.268, 23.514], [3.041, 2.268, 22.043], [8.288, 5.766, 22.031], [9.651, 5.771, 23.51], [6.848, 9.262, 23.559], [3.335, 2.149, 19.948], [1.595, 2.267, 23.567], [5.703, 0.513, 23.144], [4.455, 4.016, 21.559], [0.543, 2.348, 19.708], [0.502, 9.013, 19.322], [7.174, 4.014, 21.752], [4.694, 4.193, 19.542], [5.702, 7.514, 23.137], [2.566, 2.368, 16.192], [5.702, 4.015, 23.144], [8.29, 2.266, 22.036], [5.685, 5.833, 19.097], [5.962, 0.656, 17.614], [1.925, 4.017, 21.753], [8.494, 7.764, 17.731], [8.508, 9.329, 19.866], [9.702, 7.515, 21.548], [7.174, 0.515, 21.749], [3.221, 5.817, 19.92], [3.375, 0.535, 18.008], [7.439, 2.226, 18.108], [0.45, 4.016, 23.142], [7.421, 9.411, 17.86], [3.038, 5.768, 22.037], [1.594, 5.769, 23.561], [9.706, 0.52, 21.552], [8.459, 2.568, 13.388], [4.452, 7.514, 21.553], [6.847, 2.263, 23.563], [4.745, 0.547, 19.418], [8.523, 2.166, 19.9], [0.906, 0.559, 17.965], [9.972, 0.491, 19.445], [5.805, 2.52, 19.294], [2.395, 9.755, 16.001], [5.79, 9.086, 19.085], [3.329, 3.991, 18.169], [0.449, 7.516, 23.134], [0.768, 3.872, 17.625], [1.921, 7.517, 21.742], [4.404, 9.264, 23.509], [8.288, 9.265, 22.029], [2.027, 2.291, 18.32], [3.338, 7.51, 17.925], [7.172, 7.516, 21.742], [1.596, 9.263, 23.559], [9.594, 7.443, 19.358], [9.654, 9.267, 23.504], [4.403, 5.769, 23.514], [8.623, 5.742, 19.97], [8.046, 3.192, 8.675], [9.661, 7.767, 12.354], [7.227, 9.44, 15.808], [5.401, 1.537, 14.364], [7.631, 1.026, 14.698], [9.71, 3.363, 15.943], [0.526, 5.908, 19.163], [0.441, 5.61, 13.216], [8.35, 8.142, 14.454], [0.974, 3.901, 14.55], [8.685, 3.846, 17.913], [10.297, 8.955, 15.242], [4.155, 6.502, 13.807], [4.122, 0.618, 15.987], [7.607, 2.583, 16.133], [4.842, 3.54, 9.67], [0.999, 7.411, 17.028], [8.221, 6.456, 10.932]]}, "notes_on_the_results": {"known_limit": "Where our DFT code holds a lanthanide's 4f shell in the core, it uses pslibrary's PAW files with an added f projector. That projector was set by agreement with VASP, so a repeat in VASP isn't wholly independent. "}, "run_times": ["melt and quench of 2 cells with the learned potential PET-MAD, 64 runs (162 atoms): 2,013 to 7,165 s each on 4 vCPUs (AMD EPYC, Intel Xeon).", "r²SCAN relaxation in our DFT code, 127 runs (162 atoms): 134 to 1,082 s each on 16 vCPUs (AMD EPYC, Intel Xeon).", "HSE06 single point in our DFT code, 4 runs (162 atoms): 441 to 840 s each on 16 vCPUs (AMD EPYC, Intel Xeon)."]}